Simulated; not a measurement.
{"formula": "Tl3CoCl6", "space_group": "Cmc2_1", "property": "orbital make-up of the electronic states", "method": {"name": "r²SCAN+U+rVV10 (U = 2.3 eV on Co), with Löwdin's projections of the states", "program": "our DFT code", "known_error": "In our tests on eleven compounds of Cr to Ni, VASP's U, which acts on other orbitals than our DFT code's, gave the d states 1 to 9 points more of the valence edge, in one made the lowest empty state another band's, and moved the d states' centre up by up to 0.4 eV and the anion's p down by up to 0.6 in the five where those were compared, while another choice of orbitals often changes a share by 10 to 60% of itself."}, "notes": ["Our DFT code projects the states on free atoms' orbitals, made orthogonal by Löwdin's method, and our own script averages over energy, so counts and shares are approximate.", "A shell's centre is the mean energy of the middle 80% of its filled states, over all its element's atoms, and its marks are the means around their 10% and 90% points. Its count includes its share of the bonds, so a formally empty shell has one too.", "Energies are from the Fermi level, and states are counted down to −12 eV, or −17 for Tl 6s, Tl 6p and Cl 3p. A shell may have gaps between its marks, so its centre is a mean and needn't be a level. Weight in a distant band can pull a mark far out, and the centre too.", "The U lowers the filled states of the shell that it acts on and raises the empty ones, so these figures depend on its size.", "Densities of states are of both spins, and are converged to about 5%, except beside narrow peaks and in dips. Those at the Fermi level are averaged over about 0.1 eV, so beside a steep edge they take in its tail.", "The rest of the states lies in shells that aren't named, such as most elements' outer s, or in no orbital, as between the atoms. Most metals' empty p shells aren't projected on, so their neighbours' counts and shares take in part of that weight.", "These states are calculated without spin–orbit coupling, which would split Tl 6p.", "The remaining notes are on the crystal's structure and ground state.", "r²SCAN+U+rVV10 can choose the wrong magnetic order, or give one to a crystal that really has none."], "caution": "The crystal's structure or ground state is in some doubt; see the notes after the results.", "structure": {"cell": {"a": 10.933, "b": 14.77, "c": 7.303}, "sites": [["Tl", "4a", 0, 0.1223, 0], ["Tl", "8b", 0.1905, 0.3987, 0.0144], ["Co", "4a", 0, 0.3156, 0.5804], ["Cl", "4a", 0, 0.2987, 0.2743], ["Cl", "4a", 0, 0.4609, 0.6866], ["Cl", "8b", 0.1714, 0.254, 0.7043], ["Cl", "8b", 0.1634, 0.0032, 0.2604]], "relaxed_in": "r²SCAN+U+rVV10 (U = 2.3 eV on Co)", "starting_structure": "a calculated one from the Alexandria database"}, "values": {"filled_shells": {"Tl 6s": {"electrons_per_atom": 1.8, "centre_eV": -3.27, "lower_mark_eV": -5.2, "upper_mark_eV": -0.2}, "Tl 6p": {"electrons_per_atom": 0.9, "centre_eV": null, "lower_mark_eV": null, "upper_mark_eV": -1.4}, "Co 3d": {"electrons_per_atom": 7.2, "centre_eV": -3.59, "lower_mark_eV": -5.4, "upper_mark_eV": -1.1}, "Cl 3p": {"electrons_per_atom": 5.4, "centre_eV": -2.32, "lower_mark_eV": -4.3, "upper_mark_eV": -0.9}}, "states_at_the_fermi_level_per_eV_per_atom": 0.46, "mean_states_per_eV_per_atom_in_ranges_from_the_fermi_level": {"−1.5 to 0 eV": 0.72, "−0.3 to 0 eV": 0.61, "0 to 0.3 eV": 0.33, "0 to 1.5 eV": 0.067}, "shares_at_the_fermi_level_percent": {"Cl 3p": 56, "Tl 6s": 36, "Co 3d": 4, "Tl 6p": 3, "the rest": 2}, "states_at_the_fermi_level_per_eV_per_atom_of_its_element": {"Tl 6s": 0.55, "Tl 6p": 0.043, "Co 3d": 0.19, "Cl 3p": 0.43}}, "ground_state": {"method": "r²SCAN+U+rVV10", "program": "our DFT code", "energy_above_hull_meV_per_atom": 124, "magnetic_order": "ferromagnetic", "kind_of_order_is_decided_in_this_method": false}, "notes_on_the_results": {"notes": ["Part of Tl 6p lies far down, among the s bands, which pull its lower mark down to −14.7 eV, and can pull its centre too, which comes out at −5.25 eV, so neither is given as a value.", "Within 1.5 eV of the Fermi level the density of states, per eV and atom and averaged over about 0.1 eV, is highest (1.32) at the lower end of that range. Within 1.5 eV of the Fermi level it is lowest (0.000) at the upper end of that range.", "The remaining notes are on the crystal's structure and ground state.", "The crystal's strongest bonds, judged by their lengths, formed chains before its relaxation, and now form a three-dimensional network.", "The magnetic order is undecided, since the lowest states are too close to rank with confidence.", "The electrons with a U may settle in several states, and this is the lowest that a search found in this cell.", "The crystal comes out as a metal with its U, which suits insulators: a U favours moments, and an order of charges or orbitals that would open a gap can be missed."]}, "run_times": {"this_property": ["Our DFT code, r²SCAN+U+rVV10 single point with density of states (20 atoms, 80 k-points, 576-point k-mesh for the density of states, spin-polarised): 6.9 min on 16 vCPUs (Intel Xeon)."]}}